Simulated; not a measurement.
{"step": "Ti(CH2)Cl3* → TiCl3* + CH2*", "face": "C54-TiSi₂(111)", "about": "Part of a network of reactions for the thermal atomic layer deposition of TiSi2 on itself. The slab was cut from the crystal at rev-vdW-DF2's lattice (a = 4.805, b = 8.267, c = 8.541 Å), and is 6.9 Å thick, with its lowest 42% of atoms held and Si outermost. In rev-vdW-DF2 it had the lowest surface energy of 26 endings of 9 low-index faces that aren't polar, each in its smallest cell, at chemical potentials midway between those of the film's equilibria with its two neighbouring solids. In rev-vdW-DF2's tests of this slab with Cl, CO and an adatom, a finer k-mesh than the energies' moved an energy of adsorption by up to 0.01 eV (1.1%), a wider cell (where the site was the same) by 0.006 eV (0.5%), and more held layers by 0.04 eV (3.5%), where the percentages are of those energies' mean size. The film is taken to be this form of the crystal, though it may grow in another, or be amorphous.", "method": "Plane-wave PAW DFT in our DFT code. rev-vdW-DF2 made the structures and vibrations, from starts that learned potentials proposed, and r²SCAN+rVV10, optB88-vdW and RPBE are single points on those structures. optB88-vdW is close kin to rev-vdW-DF2, so their agreement shows little, and RPBE has no dispersion, so it binds large fragments too weakly. A star marks what is adsorbed. Each fragment is alone in its cell on a clean face, where a film that grows is crowded and rough. Energies are electronic, with no zero-point energy unless they say so. The slab is Ti24Si48, with its lowest 30 atoms held, in a cell of 1.36 nm² by 25 Å, with a dipole correction. Its k-mesh is 2×2 shifted for structures and 3×3 for energies, which are extrapolated from a Gaussian smearing of 0.2 eV. Each energy had a search for lower electronic states. rev-vdW-DF2's also tested for a magnet, and the other methods have spin only where it found one. Wavenumbers are with the slab held still, so by the reduced mass the stretch of a bond to one of its atoms is too low, by up to about half where that atom is much the lighter. Reactants and products are each at their lowest found, and apart, from runs that aren't among those timed here. Atoms count as bonded within 1.22 times the sum of their covalent radii plus 0.1 Å, and hollows of different stacking aren't told apart.", "search": "The learned potential PET-MAD began 18 scans and 40 guesses with the bonds half made, and refined the lowest, which it also tried at 24 other places. Another learned potential climbed from 32 copies of the lowest tops. DFT tried 3 of the lowest paths, and a lower one may exist. Moves between sites and conformers are taken to be faster than the step. One calculator jumped between all these structures, which is the likely cause of any warning on its trajectory's energy.", "known_errors": ["Against 15 barriers of small molecules on Ru, Rh, Ir and NiAl, derived from measurements (three are those of functionals that match molecular beams, one of them RPBE), the mean absolute error was 0.41 eV (46% of the mean size) in rev-vdW-DF2, 0.50 (55%) in r²SCAN+rVV10, 0.35 (39%) in optB88-vdW and 0.16 (18%) in RPBE. On average rev-vdW-DF2 put the 7 from the gas 0.56 eV (77%) too low, the 5 splittings on the surface 0.29 eV (31%) too low and the 3 recombinations 0.28 eV (22%) too high. In rev-vdW-DF2, 29 differences between them of over 0.2 eV (0.87 on average) were 58% off, and 86% had the right sign. So rev-vdW-DF2 missed our pass mark (0.2 eV and 25%, with differences under 50% off and 85% right in sign). RPBE met it. Trends between faces are barely tested. No measured case had a halogen, a precursor or a large ligand, or was on Mo or a silicide.", "In all 26 whole reactions that were checked against tabulated enthalpies (of metal halides, carbonyls and RuO₄), all four methods put the way from the gaseous precursor to the film too far uphill, by a mean 1.6 to 1.9 eV a molecule (47% to 57% of the mean size). Their spread doesn't show this error, and how it's shared among the steps is unknown.", "A random 162 steps were searched again on PET-MAD alone, about three times as hard and from another seed. In rev-vdW-DF2 its top was over 0.1 eV lower (about 14% of a typical barrier) in 24, and that much higher in 11. Only 10 of the lower ones were converged saddles that lead to the products, and those were at most 0.5 eV lower.", "As a test of the program alone, VASP made r²SCAN+rVV10 single points on the same structures for 1099 steps of smaller fragments without spin. Its barriers differed from our DFT code's by a mean 0.004 eV (0.6% of their mean size), and by at most 0.03."], "outcome": "The top is a saddle that was converged on DFT's forces, with a negative curvature along its mode. DFT relaxations from its two sides gave the structures before and after it. Those could stop at 0.05 eV/Å, so either may be a shelf and no true minimum.", "top_above_the_reactants_eV": {"rev-vdW-DF2": 0.26, "r²SCAN+rVV10": 0.28, "optB88-vdW": 0.24, "RPBE": 0.17, "range": "0.11 eV, 46% of their mean size (0.04 eV without RPBE)"}, "reaction_energy_eV": {"rev-vdW-DF2": -0.11, "r²SCAN+rVV10": -0.03, "optB88-vdW": -0.09, "RPBE": -0.13, "range": "0.10 eV, of values near zero (0.08 eV without RPBE)", "signs": "too near zero to tell"}, "rates": {"about": "By transition-state theory, at kT/h over the highest in free energy of the top and the two sides, with no tunnelling, diffusion or count of equivalent paths. Where two fragments meet, a constant is per site, and is to be multiplied by both coverages. The adsorbate's atoms vibrate harmonically on a rigid slab, with imaginary modes and those under 50 cm⁻¹ raised to that, which understates the entropy of what is loosely bound.", "°C": [200, 300, 400], "forward": {"rev-vdW-DF2_zero_point_change_to_the_top_eV": -0.02, "rev-vdW-DF2_prefactor_over_the_top_at_300_°C_per_s": "2.5e+12", "log10_rate_constant_per_s": {"rev-vdW-DF2": [9.8, 10.3, 10.6], "r²SCAN+rVV10": [9.6, 10.1, 10.5], "optB88-vdW": [10.0, 10.4, 10.7], "RPBE": [10.7, 11.0, 11.2], "range": [1.1, 0.9, 0.7], "range_without_RPBE": [0.4, 0.3, 0.2]}}, "backward": {"rev-vdW-DF2_zero_point_change_to_the_top_eV": 0.0, "rev-vdW-DF2_prefactor_over_the_top_at_300_°C_per_s": "2.1e+12", "log10_rate_constant_per_s": {"rev-vdW-DF2": [8.4, 9.1, 9.6], "r²SCAN+rVV10": [9.0, 9.6, 10.0], "optB88-vdW": [8.8, 9.4, 9.9], "RPBE": [9.1, 9.6, 10.1], "range": [0.7, 0.5, 0.5], "range_without_RPBE": [0.6, 0.5, 0.4]}}}, "in_rev-vdW-DF2": {"apart": {"Ti(CH2)Cl3*": "Ti to 2 Si and 1 Ti; C to 1 Si and 1 Ti", "TiCl3*": "Ti to 2 Si and 1 Ti", "CH2*": "C to 2 Si and 1 Ti; H to 1 Ti"}, "along_the_path": {"before": {"eV_against_the_top_on_the_structures_mesh": -0.02, "parting_Ti1–C2_Å": 2.49, "bonded": "Ti to 2 Si and 1 Ti; C to 1 Si and 1 Ti"}, "top": {"eV_against_the_top_on_the_structures_mesh": 0.0, "parting_Ti1–C2_Å": 2.91, "bonded": "Ti to 2 Si; C to 1 Si and 1 Ti"}, "after": {"eV_against_the_top_on_the_structures_mesh": -0.05, "parting_Ti1–C2_Å": 3.63, "bonded": "Ti to 2 Si; C to 1 Si and 1 Ti"}}, "at_the_top": {"bonds_to_the_slab_Å": {"Ti1–Si(s)": [2.63, 2.69], "C2–Si(s)": [1.85], "C2–Ti(s)": [2.23]}, "own_bonds_Å": {"C2–H3": 1.1, "C2–H4": 1.1, "Ti1–Cl5": 2.23, "Ti1–Cl6": 2.27, "Ti1–Cl7": 2.23}, "bader_charge_e": -1.06, "bader_charges_e": {"Ti1": 1.7, "C2": -1.2, "H3": 0.05, "H4": 0.04, "Cl5": -0.54, "Cl6": -0.58, "Cl7": -0.55}, "work_function_eV": {"clean": 4.68, "with_it": 5.31}, "d_band_centre_of_the_bonded_atoms_when_clean_eV": 1.13, "largest_move_of_a_slab_atom_Å": 0.41, "wavenumbers_cm-1": "28i 43 50 75 78 88 115 132 194 201 332 350 381 405 511 563 751 829 1291 2947 3021", "structure_Å": "Ti1 0.00 0.00 1.90; C2 -0.28 -2.80 1.13; H3 0.53 -3.23 1.74; H4 -1.04 -2.33 1.78; Cl5 1.48 -1.01 3.23; Cl6 -2.16 -0.26 2.54; Cl7 0.29 2.14 2.43; Si(s) -0.63 0.18 -0.71; Si(s) 1.84 -0.04 0.02; Ti(s) 0.42 -2.14 -0.88; Si(s) -1.10 -4.13 0.14"}}, "run_times": ["a search for a fragment's poses with the learned potential PET-MAD (79 atoms): 624 s on 16 vCPUs (AMD EPYC).", "a search for a step's saddles with the learned potential PET-MAD (79 atoms): 422 s on 16 vCPUs (AMD EPYC).", "rev-vdW-DF2 search for a saddle and its ends in our DFT code, with the learned potential PET-MAD choosing the steps (79 atoms): 811 s on 16 vCPUs (AMD EPYC).", "rev-vdW-DF2 relaxation of a slab in our DFT code (72 atoms): 25 s on 16 vCPUs (AMD EPYC).", "rev-vdW-DF2 single point on a slab in our DFT code, with a search for lower electronic states, 3 runs (72 to 79 atoms): 14 to 272 s each on 16 vCPUs (AMD EPYC).", "r²SCAN+rVV10 single point on a slab in our DFT code, with a search for lower electronic states, 2 runs (72 to 79 atoms): 85 to 140 s each on 16 vCPUs (AMD EPYC).", "optB88-vdW single point on a slab in our DFT code, with a search for lower electronic states, 2 runs (72 to 79 atoms): 27 to 48 s each on 16 vCPUs (AMD EPYC).", "RPBE single point on a slab in our DFT code, with a search for lower electronic states, 2 runs (72 to 79 atoms): 19 to 33 s each on 16 vCPUs (AMD EPYC).", "searches for saddles and their ends with a learned potential, and not DFT (79 atoms): 7 s on one shared H100.", "rev-vdW-DF2 force constants of an adsorbate by finite differences in our DFT code, 2 runs (79 atoms): 230 to 417 s each on 16 vCPUs (AMD EPYC)."]}